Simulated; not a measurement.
{"formula": "LaBiO4", "space_group": "C2/c", "property": "infrared spectrum", "method": {"name": "r²SCAN, from the harmonic vibrations at Γ and the Born charges", "program": "dft", "known_error": "In our tests of r²SCAN on 200 measured infrared and Raman lines of 41 crystals, half of the frequencies were within 1.6% and nine in ten within 7%, soft ones worst, but no intensity was compared with a measurement."}, "notes": ["By symmetry, the optical modes are 8Ag + 10Bg, seen in Raman spectra alone; and 7Au + 8Bu, seen in infrared spectra alone.", "The lines are at their harmonic, transverse frequencies. Stability away from Γ wasn't calculated. Intensities are areas, averaged over directions and for a mole of the formula as it's written. A relative one has the largest as 100, and is null where symmetry forbids the line. Brackets give the direction of the field that is absorbed. Only the main shares of the kinetic energy are given. A line with no motion named may still stretch bonds.", "The values leave out spin–orbit coupling.", "The remaining notes are on the crystal's structure and ground state.", "The gap in r²SCAN is typically 20 to 30% too narrow, by our tests."], "caution": "Some of these results are doubtful; see the notes after them.", "values": {"infrared_active_lines": 15, "strongest_line_cm-1": 459, "its_intensity_km_per_mol": 799, "total_intensity_km_per_mol": 4722, "highest_polar_longitudinal_frequency_cm-1": 635, "lines": [{"frequency_cm-1": 92, "symmetry": "Bg", "relative_intensity": null, "raman_active": true, "kinetic_energy": "Bi 62%, La 34%"}, {"frequency_cm-1": 95, "symmetry": "Ag", "relative_intensity": null, "raman_active": true, "kinetic_energy": "Bi 63%, La 26%"}, {"frequency_cm-1": 116, "symmetry": "Bg", "relative_intensity": null, "raman_active": true, "kinetic_energy": "La 67%, Bi 31%"}, {"frequency_cm-1": 130, "symmetry": "Bu (⊥ b)", "relative_intensity": 7, "raman_active": false, "kinetic_energy": "Bi 37%, La 32%, O 31%"}, {"frequency_cm-1": 134, "symmetry": "Au (∥ b)", "relative_intensity": 4, "raman_active": false, "kinetic_energy": "La 63%, Bi 34%"}, {"frequency_cm-1": 137, "symmetry": "Bu (⊥ b)", "relative_intensity": 27, "raman_active": false, "kinetic_energy": "O 58%, La 35%"}, {"frequency_cm-1": 154, "symmetry": "Bg", "relative_intensity": null, "raman_active": true, "kinetic_energy": "La 69%, Bi 22%"}, {"frequency_cm-1": 172, "symmetry": "Bu (⊥ b)", "relative_intensity": 46, "raman_active": false, "kinetic_energy": "O 45%, La 44%"}, {"frequency_cm-1": 175, "symmetry": "Ag", "relative_intensity": null, "raman_active": true, "kinetic_energy": "La 67%, Bi 20%"}, {"frequency_cm-1": 184, "symmetry": "Bg", "relative_intensity": null, "raman_active": true, "kinetic_energy": "Bi 67%, La 24%"}, {"frequency_cm-1": 194, "symmetry": "Ag", "relative_intensity": null, "raman_active": true, "kinetic_energy": "O 95%"}, {"frequency_cm-1": 211, "symmetry": "Au (∥ b)", "relative_intensity": 25, "raman_active": false, "kinetic_energy": "O 94%"}, {"frequency_cm-1": 211, "symmetry": "Bu (⊥ b)", "relative_intensity": 42, "raman_active": false, "kinetic_energy": "O 60%, Bi 24%, La 17%", "motion": "stretches Bi–O"}, {"frequency_cm-1": 256, "symmetry": "Bg", "relative_intensity": null, "raman_active": true, "kinetic_energy": "O 92%"}, {"frequency_cm-1": 257, "symmetry": "Au (∥ b)", "relative_intensity": 22, "raman_active": false, "kinetic_energy": "O 98%", "motion": "stretches Bi–O"}, {"frequency_cm-1": 271, "symmetry": "Ag", "relative_intensity": null, "raman_active": true, "kinetic_energy": "O 94%"}, {"frequency_cm-1": 287, "symmetry": "Ag", "relative_intensity": null, "raman_active": true, "kinetic_energy": "O 95%"}, {"frequency_cm-1": 298, "symmetry": "Bg", "relative_intensity": null, "raman_active": true, "kinetic_energy": "O 94%"}, {"frequency_cm-1": 301, "symmetry": "Bu (⊥ b)", "relative_intensity": 82, "raman_active": false, "kinetic_energy": "O 93%"}, {"frequency_cm-1": 330, "symmetry": "Bu (⊥ b)", "relative_intensity": 13, "raman_active": false, "kinetic_energy": "O 98%"}, {"frequency_cm-1": 337, "symmetry": "Au (∥ b)", "relative_intensity": 92, "raman_active": false, "kinetic_energy": "O 92%"}, {"frequency_cm-1": 343, "symmetry": "Bg", "relative_intensity": null, "raman_active": true, "kinetic_energy": "O 99%"}, {"frequency_cm-1": 393, "symmetry": "Bg", "relative_intensity": null, "raman_active": true, "kinetic_energy": "O 99%", "motion": "stretches Bi–O"}, {"frequency_cm-1": 410, "symmetry": "Ag", "relative_intensity": null, "raman_active": true, "kinetic_energy": "O 96%"}, {"frequency_cm-1": 459, "symmetry": "Bu (⊥ b)", "relative_intensity": 100, "raman_active": false, "kinetic_energy": "O 89%", "motion": "stretches Bi–O"}, {"frequency_cm-1": 472, "symmetry": "Au (∥ b)", "relative_intensity": 0, "raman_active": false, "kinetic_energy": "O 99%"}, {"frequency_cm-1": 514, "symmetry": "Ag", "relative_intensity": null, "raman_active": true, "kinetic_energy": "O 97%", "motion": "stretches Bi–O"}, {"frequency_cm-1": 539, "symmetry": "Au (∥ b)", "relative_intensity": 24, "raman_active": false, "kinetic_energy": "O 98%", "motion": "stretches Bi–O"}, {"frequency_cm-1": 544, "symmetry": "Bu (⊥ b)", "relative_intensity": 86, "raman_active": false, "kinetic_energy": "O 94%", "motion": "stretches Bi–O"}, {"frequency_cm-1": 556, "symmetry": "Bg", "relative_intensity": null, "raman_active": true, "kinetic_energy": "O 97%", "motion": "stretches Bi–O"}, {"frequency_cm-1": 575, "symmetry": "Bg", "relative_intensity": null, "raman_active": true, "kinetic_energy": "O 96%", "motion": "stretches Bi–O"}, {"frequency_cm-1": 594, "symmetry": "Au (∥ b)", "relative_intensity": 21, "raman_active": false, "kinetic_energy": "O 99%", "motion": "stretches Bi–O"}, {"frequency_cm-1": 625, "symmetry": "Ag", "relative_intensity": null, "raman_active": true, "kinetic_energy": "O 98%", "motion": "stretches Bi–O"}]}, "structure": {"cell": {"a": 7.433, "b": 11.575, "c": 5.333, "beta": 128.98}, "sites": [["La", "4e", 0, 0.139, 0.25], ["Bi", "4e", 0, 0.5952, 0.25], ["O", "8f", 0.159, 0.2882, 0.6624], ["O", "8f", 0.2306, 0.4706, 0.2215]], "relaxed_in": "r²SCAN", "starting_structure": "a calculated one from the Open Quantum Materials Database"}, "ground_state": {"method": "r²SCAN", "program": "dft", "energy_above_hull_meV_per_atom": 18, "magnetic_order": "none"}, "notes_on_the_results": {"notes": ["The second strongest line, at 337 cm⁻¹, is 92% as strong as the strongest, so a small error could make them change places.", "The Born charges, as means over directions and each element's atoms, are 4.39 for La, 4.68 for Bi and −2.27 for O.", "The remaining notes are on the crystal's structure and ground state.", "The crystal lies 18 meV per atom above another structure of this formula, one from our own calculations in space group P2_1/c."]}, "run_times": {"this_property": ["r²SCAN DFPT Γ-point phonons, permittivity and Born charges with their ground state (12 atoms, 90 k-points, 90-point k-mesh for the density and further k-points of its own for the field's response): 91 s on 16 vCPUs (AMD EPYC)."]}}